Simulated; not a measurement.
{"series": "MoN(CO)* → Mo(CO)* + N*, on the clean faces of conductors", "what_changes": "the face", "about": "These values are gathered from the members' own records, and the series may have further members that aren't given here. A pair of members is compared in the methods that have both. The methods disagree on it if two put it in opposite orders, each by more than any stated margin, and it's otherwise too close to tell if one is within that margin. Signs are counted likewise. A percentage is null where the mean size is within the margin. Agreement between methods doesn't show that they're right.", "quantities": [{"quantity": "the reaction's energy, in eV", "methods_and_checks": ["Plane-wave PAW DFT. rev-vdW-DF2 made the structures and vibrations, from starts that learned potentials proposed, and r²SCAN+rVV10, optB88-vdW and RPBE are single points on those structures. optB88-vdW is close kin to rev-vdW-DF2, so their agreement shows little, and RPBE has no dispersion, so it binds large fragments too weakly. A star marks what is adsorbed. Each fragment is alone in its cell on a clean face, where a film that grows is crowded and rough. Energies are electronic, with no zero-point energy unless they say so. Against 9 binding energies of H, O and small molecules on Ru, Rh and Ir, derived from measurements, the mean absolute error was 0.33 eV (29% of the mean size) in rev-vdW-DF2, 0.49 (43%) in r²SCAN+rVV10, 0.33 (29%) in optB88-vdW and 0.29 (25%) in RPBE. In rev-vdW-DF2, all of them were too strong. RPBE's error is mostly that of NH₃ and two alkanes, which it binds too weakly or not at all. In rev-vdW-DF2, 7 differences between them of over 0.2 eV (0.61 on average) were 25% off, and 100% had the right sign. So rev-vdW-DF2 missed our pass mark (0.2 eV and 25%, with differences under 50% off and 85% right in sign). Trends between faces are barely tested. No measured case had a halogen, a precursor or a large ligand, or was on Mo or a compound. In all 26 whole reactions that were checked against tabulated enthalpies (of metal halides, carbonyls and RuO₄), all four methods put the way from the gaseous precursor to the film too far uphill, by a mean 1.6 to 1.9 eV a molecule (47% to 57% of the mean size). Their spread doesn't show this error, and how it's shared among the steps is unknown."], "members": [{"member": "Mo(110)", "rev-vdW-DF2": 0.43, "r²SCAN+rVV10": 0.47, "optB88-vdW": 0.44, "RPBE": 0.48}, {"member": "β-Mo₂N(001)", "rev-vdW-DF2": 0.17, "r²SCAN+rVV10": 0.21, "optB88-vdW": 0.16, "RPBE": 0.47}], "agreement": {"margin": 0.05, "all methods but RPBE": {"on_each_member's_sign": {"agree": 2, "disagree": 0}, "on_each_pair's_order": {"agree": 1, "disagree": 0}}, "all methods": {"on_each_member's_sign": {"agree": 2, "disagree": 0}, "on_each_pair's_order": {"agree": 0, "disagree": 0, "too_close_to_tell": 1}}, "r²SCAN+rVV10 against rev-vdW-DF2": {"on_each_member's_sign": {"agree": 2, "disagree": 0}, "on_each_pair's_order": {"agree": 1, "disagree": 0}, "mean_difference": 0.04, "mean_absolute_difference_as_percent_of_the_mean_size": 13.3, "mean_absolute_difference_in_changes_between_members_as_percent_of_their_mean_size": 0.0}, "optB88-vdW against rev-vdW-DF2": {"on_each_member's_sign": {"agree": 2, "disagree": 0}, "on_each_pair's_order": {"agree": 1, "disagree": 0}, "mean_difference": 0.0, "mean_absolute_difference_as_percent_of_the_mean_size": 3.3, "mean_absolute_difference_in_changes_between_members_as_percent_of_their_mean_size": 7.7}, "RPBE against rev-vdW-DF2": {"on_each_member's_sign": {"agree": 2, "disagree": 0}, "on_each_pair's_order": {"agree": 0, "disagree": 0, "too_close_to_tell": 1}, "mean_difference": 0.175, "mean_absolute_difference_as_percent_of_the_mean_size": 58.3, "mean_absolute_difference_in_changes_between_members_as_percent_of_their_mean_size": 96.2}}}, {"quantity": "the barrier, as the rise from the reactants to the highest of them, the top and the products, in eV", "methods_and_checks": ["Plane-wave PAW DFT. rev-vdW-DF2 made the structures and vibrations, from starts that learned potentials proposed, and r²SCAN+rVV10, optB88-vdW and RPBE are single points on those structures. optB88-vdW is close kin to rev-vdW-DF2, so their agreement shows little, and RPBE has no dispersion, so it binds large fragments too weakly. A star marks what is adsorbed. Each fragment is alone in its cell on a clean face, where a film that grows is crowded and rough. Energies are electronic, with no zero-point energy unless they say so. Against 15 barriers of small molecules on Ru, Rh, Ir and NiAl, derived from measurements (three are those of functionals that match molecular beams, one of them RPBE), the mean absolute error was 0.41 eV (46% of the mean size) in rev-vdW-DF2, 0.50 (55%) in r²SCAN+rVV10, 0.35 (39%) in optB88-vdW and 0.16 (18%) in RPBE. On average rev-vdW-DF2 put the 7 from the gas 0.56 eV (77%) too low, the 5 splittings on the surface 0.29 eV (31%) too low and the 3 recombinations 0.28 eV (22%) too high. In rev-vdW-DF2, 29 differences between them of over 0.2 eV (0.87 on average) were 58% off, and 86% had the right sign. So rev-vdW-DF2 missed our pass mark (0.2 eV and 25%, with differences under 50% off and 85% right in sign). RPBE met it. Trends between faces are barely tested. No measured case had a halogen, a precursor or a large ligand, or was on Mo or a silicide. In all 26 whole reactions that were checked against tabulated enthalpies (of metal halides, carbonyls and RuO₄), all four methods put the way from the gaseous precursor to the film too far uphill, by a mean 1.6 to 1.9 eV a molecule (47% to 57% of the mean size). Their spread doesn't show this error, and how it's shared among the steps is unknown."], "members": [{"member": "Mo(110)", "rev-vdW-DF2": 0.63, "r²SCAN+rVV10": 0.63, "optB88-vdW": 0.64, "RPBE": 0.7}, {"member": "β-Mo₂N(001)", "note": "On a rigid slab the saddle has no imaginary mode, so its lowest one is left out of the rates.", "rev-vdW-DF2": 0.68, "r²SCAN+rVV10": 0.74, "optB88-vdW": 0.71, "RPBE": 0.98}], "agreement": {"margin": 0.05, "all methods but RPBE": {"on_each_member's_sign": {"agree": 2, "disagree": 0}, "on_each_pair's_order": {"agree": 0, "disagree": 0, "too_close_to_tell": 1}}, "all methods": {"on_each_member's_sign": {"agree": 2, "disagree": 0}, "on_each_pair's_order": {"agree": 0, "disagree": 0, "too_close_to_tell": 1}}, "r²SCAN+rVV10 against rev-vdW-DF2": {"on_each_member's_sign": {"agree": 2, "disagree": 0}, "on_each_pair's_order": {"agree": 0, "disagree": 0, "too_close_to_tell": 1}, "mean_difference": 0.03, "mean_absolute_difference_as_percent_of_the_mean_size": 4.6, "mean_absolute_difference_in_changes_between_members_as_percent_of_their_mean_size": 120.0}, "optB88-vdW against rev-vdW-DF2": {"on_each_member's_sign": {"agree": 2, "disagree": 0}, "on_each_pair's_order": {"agree": 0, "disagree": 0, "too_close_to_tell": 1}, "mean_difference": 0.02, "mean_absolute_difference_as_percent_of_the_mean_size": 3.1, "mean_absolute_difference_in_changes_between_members_as_percent_of_their_mean_size": 40.0}, "RPBE against rev-vdW-DF2": {"on_each_member's_sign": {"agree": 2, "disagree": 0}, "on_each_pair's_order": {"agree": 0, "disagree": 0, "too_close_to_tell": 1}, "mean_difference": 0.185, "mean_absolute_difference_as_percent_of_the_mean_size": 28.2, "mean_absolute_difference_in_changes_between_members_as_percent_of_their_mean_size": 460.0}}}]}